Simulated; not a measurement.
{"formula": "Rb3NdTb2S6", "space_group": "C2/m", "property": "electric field gradients and quadrupole couplings", "method": {"name": "r²SCAN+rVV10", "program": "our DFT code", "known_error": "In our tests on 74 crystals, 83 quadrupole couplings of various elements lay typically 10% from the measured ones, and within 25% four times in five, though small ones can be far off."}, "notes": ["The gradients are for atoms at rest. Vzz is the tensor's principal value of largest size. A coupling is the size of eQVzz/h, for the isotope's tabulated quadrupole moment Q (Stone, IAEA, INDC(NDS)-0833, 2021). A site's number counts its element's sites in the structure's order.", "Any hyperfine field from the 4f moments of Nd and Tb is left out.", "The remaining notes are on the crystal's structure and ground state.", "Nd and Tb are calculated as trivalent, with their 4f electrons held in the core, so those moments and levels are left out. Their PAW files are pslibrary's, regenerated with an added f projector that was set by agreement with VASP.", "The gap in r²SCAN+rVV10 is usually too narrow, but the 4f levels that are left out, above all Pr's and Tb's, can really lie inside a wide gap, and make the real one narrower still."], "structure": {"cell": {"a": 7.108, "b": 12.312, "c": 7.98, "beta": 107.28}, "sites": [["Rb", "2a", 0, 0, 0], ["Rb", "4g", 0, 0.3347, 0], ["Nd", "2d", 0, 0.5, 0.5], ["Tb", "4h", 0, 0.1668, 0.5], ["S", "4i", 0.2244, 0, 0.6961], ["S", "8j", 0.236, 0.3295, 0.6965]], "relaxed_in": "r²SCAN+rVV10", "starting_structure": "a calculated one from the Alexandria database"}, "values": {"sites": {"Rb1": {"Vzz_1e21_V_per_m2": -6.37, "asymmetry": 0.02, "Vzz_axis": "at 40° to its shortest bond (to S)", "isotope": "87Rb", "quadrupole_coupling_size_MHz": 20.6, "highest_NQR_line_MHz": 10.3}, "Rb2": {"Vzz_1e21_V_per_m2": -6.3, "asymmetry": 0.0, "Vzz_axis": "at 44° to its shortest bond (to S)", "isotope": "87Rb", "quadrupole_coupling_size_MHz": 20.3, "highest_NQR_line_MHz": 10.2}, "Nd": {"Vzz_1e21_V_per_m2": null}, "Tb": {"Vzz_1e21_V_per_m2": null}, "S1": {"Vzz_1e21_V_per_m2": -0.37, "asymmetry": 0.3, "isotope": "33S", "quadrupole_coupling_size_MHz": 0.613, "highest_NQR_line_MHz": 0.311}, "S2": {"Vzz_1e21_V_per_m2": -0.36, "asymmetry": 0.25, "isotope": "33S", "quadrupole_coupling_size_MHz": 0.603, "highest_NQR_line_MHz": 0.305}}}, "ground_state": {"method": "r²SCAN+rVV10", "program": "our DFT code", "energy_above_hull_meV_per_atom": 3, "magnetic_order_without_4f_moments": "none"}, "notes_on_the_results": {"notes": ["In 10²¹ V/m², Vzz comes out as +5.6 (asymmetry 0.02) at Nd and +3.93 (asymmetry 0.01) at Tb. That isn't given as a value, since the 4f electrons are frozen as a round shell, which leaves out their own gradient."]}, "run_times": {"this_property": ["Our DFT code, r²SCAN+rVV10 single point with electric field gradients (12 atoms, 108 k-points): 8 s on 16 vCPUs (Intel Xeon)."]}}